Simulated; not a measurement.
{"formula": "C4H6HgN8S2", "space_group": "P2_1/c", "property": "electric field gradients and quadrupole couplings", "method": {"name": "r²SCAN+rVV10", "program": "dft", "known_error": "These runs use's own PAW data, which differ from the ground state's."}, "notes": ["The gradients are for atoms at rest. Vzz is the tensor's principal value of largest size. A coupling is the size of eQVzz/h, for the isotope's tabulated quadrupole moment Q (Stone, IAEA, INDC(NDS)-0833, 2021). A site's number counts its element's sites in the structure's order.", "Spin–orbit coupling is left out, which can move the gradients at and beside Hg. In our tests it moved some heavy elements' by next to nothing, and Bi's in Bi₂Se₃ by over half.", "We haven't compared a gradient at Hg with measurement, so the known error doesn't cover it.", "Our tests had no ²H, and no ¹⁴N in a molecule. Where water or a CH₃, NH₃ or NH₄ group turns, a measured coupling is an average, and can be far smaller.", "The remaining notes are on the crystal's structure and ground state.", "In a crystal of molecules, the gap in r²SCAN+rVV10 was typically 35 to 45% narrower than by G₀W₀ in our tests."], "caution": "Some of these results are doubtful; see the notes after them.", "values": {"sites": {"Hg": {"Vzz_1e21_V_per_m2": -52.4, "asymmetry": 0.44, "Vzz_axis": "towards a neighbouring S", "isotope": "201Hg", "quadrupole_coupling_size_MHz": 490, "highest_NQR_line_MHz": 253}, "C1": {"Vzz_1e21_V_per_m2": -1.45, "asymmetry": 0.36}, "C2": {"Vzz_1e21_V_per_m2": 4.07, "asymmetry": 0.08}, "N1": {"Vzz_1e21_V_per_m2": -7.95, "asymmetry": 0.56, "isotope": "14N", "quadrupole_coupling_size_MHz": 3.93, "highest_NQR_line_MHz": 3.5}, "N2": {"Vzz_1e21_V_per_m2": -9.48, "asymmetry": 0.35, "isotope": "14N", "quadrupole_coupling_size_MHz": 4.69, "highest_NQR_line_MHz": 3.92}, "N3": {"Vzz_1e21_V_per_m2": -5.44, "asymmetry": 0.6, "isotope": "14N", "quadrupole_coupling_size_MHz": 2.69, "highest_NQR_line_MHz": 2.41}, "N4": {"Vzz_1e21_V_per_m2": -8.57, "asymmetry": 0.73, "isotope": "14N", "quadrupole_coupling_size_MHz": 4.23, "highest_NQR_line_MHz": 3.95}, "H1": {"Vzz_1e21_V_per_m2": 2.64, "asymmetry": 0.09, "isotope": "2H", "quadrupole_coupling_size_MHz": 0.182, "highest_NQR_line_MHz": 0.141}, "H2": {"Vzz_1e21_V_per_m2": 2.64, "asymmetry": 0.07, "isotope": "2H", "quadrupole_coupling_size_MHz": 0.182, "highest_NQR_line_MHz": 0.14}, "H3": {"Vzz_1e21_V_per_m2": 2.57, "asymmetry": 0.08, "isotope": "2H", "quadrupole_coupling_size_MHz": 0.178, "highest_NQR_line_MHz": 0.137}, "S": {"Vzz_1e21_V_per_m2": -21.1, "asymmetry": 0.88, "isotope": "33S", "quadrupole_coupling_size_MHz": 35.5, "highest_NQR_line_MHz": 19.9}}}, "structure": {"cell": {"a": 11.7, "b": 5.46, "c": 7.601, "beta": 94.17}, "sites": [["Hg", "2a", 0, 0, 0], ["C", "4e", 0.2049, 0.0131, 0.3188], ["C", "4e", 0.3964, 0.1981, 0.258], ["N", "4e", 0.175, 0.6864, 0.9053], ["N", "4e", 0.2729, 0.7105, 0.4725], ["N", "4e", 0.3202, 0.029, 0.3378], ["N", "4e", 0.361, 0.6624, 0.9335], ["H", "4e", 0.3602, 0.1186, 0.7601], ["H", "4e", 0.4061, 0.1418, 0.1222], ["H", "4e", 0.4787, 0.3076, 0.8345], ["S", "4e", 0.1201, 0.2322, 0.2103]], "relaxed_in": "r²SCAN+rVV10", "starting_structure": "a measured one from the Crystallography Open Database"}, "ground_state": {"method": "r²SCAN+rVV10", "program": "dft", "energy_above_hull_meV_per_atom": 309, "magnetic_order": "none"}, "notes_on_the_results": {"notes": ["Where the asymmetry is near 1, Vzz's sign and axis say little.", "The remaining notes are on the crystal's structure and ground state.", "Its volume ends 5% smaller than in the measured structure from which it began. The calculation leaves out thermal and zero-point expansion."]}, "run_times": {"this_property": ["r²SCAN+rVV10 single point with electric field gradients (42 atoms, 80 k-points): 70 s on 4 vCPUs (Intel Xeon)."]}}